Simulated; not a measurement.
{"formula": "Sr3RhAmO6", "space_group": "R-3c", "property": "relaxed structure and formation energy", "method": {"name": "r²SCAN", "program": "dft", "known_error": "On compounds of Pa to Cm in our tests, with or without rVV10, it missed over 50 measured formation enthalpies by 0.07 to 0.08 eV per atom and 147 volumes by 2.2% on average."}, "notes": ["DFT took every step of the relaxation. No distortion of lower symmetry was looked for, except any that an order of spins or orbitals brings, so the crystal may be unstable against one.", "The values with spin–orbit coupling rest on a further run, with no atom moved and the spins started along c. All the others leave it out. With Pa to Cm we haven't tested the coupling's effect on the formation energy against measurement, and it can differ much between functionals and between programs.", "The hull is built from a list of measured and predicted phases of these elements, in the same method. Most of those were relaxed by a learned potential and then loosely by DFT, which in a few left the potential's cell as it was.", "In our tests the cohesive energies of 22 transition metals missed by 0.4 eV per atom on average, and a compound carries its elements' errors in proportion.", "In our tests the cohesive energies of Th to Cm missed by up to 1 eV per atom.", "The density takes Am's mass number as 243.", "Our list of phases has no other structure of this formula, so none was compared.", "Nearly all the compounds of Am from which the hull is built are copies of like elements' compounds, so a missing competing phase is likelier than usual.", "A partly filled 5f shell has several states in r²SCAN, and a calculation can end in one that is up to 0.1 eV per atom above the lowest, with another gap and another ranking of the magnetic orders. In our tests against measurement, r²SCAN bound trivalent americium too weakly, by about 0.8 eV for each Am atom, and tetravalent by 0.4. So it can make americium divalent where it really isn't.", "The moments on americium are the spins alone, without the orbital moment. In trivalent americium, the usual kind, the orbital moment cancels the spin, so americium may really have no moment.", "Americium has no stable isotope, so this crystal is radioactive.", "Its two gaps alone don't show whether spin–orbit coupling has inverted the bands.", "With spin–orbit coupling a gap in r²SCAN is usually too narrow, unless the bands are inverted, so it needn't be nearer the real one than the gap without.", "r²SCAN can choose the wrong magnetic order, or give one to a crystal that really has none."], "values": {"formation_energy_eV_per_atom": -2.639, "energy_above_hull_meV_per_atom": 30, "cohesive_energy_eV_per_atom": 5.38, "band_gap_eV": 0.68, "gap_is_direct": true, "least_direct_gap_eV": 0.68, "density_g_per_cm3": 7.31, "volume_Å3_per_atom": 14.55, "magnetic_order": "antiferromagnetic", "kind_of_order_is_decided_in_this_method": true, "net_moment_μB_per_formula_unit": 0.0, "formation_energy_with_spin_orbit_eV_per_atom": -2.65, "band_gap_with_spin_orbit_eV": 0.37, "dimensions_of_bonding": 3, "is_polar": false, "nearest_neighbours_Å": {"Rh–O": 2.09, "Am–O": 2.35, "Sr–O": 2.56}, "neighbours": {"Sr": "8 O at 2.56 to 2.75 Å", "Rh": "6 O at 2.09 Å [RhO₆ octahedron]", "Am": "6 O at 2.35 Å [distorted AmO₆ trigonal prism]", "O": "1 Rh at 2.09 Å, 1 Am at 2.35 Å and 4 Sr at 2.56 to 2.75 Å"}, "shortest_distances_of_other_pairs_Å": {"Rh–Am": 2.87, "Sr–Rh": 3.25, "Sr–Am": 3.63, "Sr–Sr": 3.65}, "lowest_mixture_of_other_formulas": [{"formula": "Sr2AmO4", "space_group": "Pbam", "share_of_atoms": 0.636, "formation_energy_eV_per_atom": -3.084, "structure_is_by_analogy": true}, {"formula": "Sr6Rh5O15", "space_group": "R32", "share_of_atoms": 0.197, "formation_energy_eV_per_atom": -1.992, "structure_is_from": "the Materials Project"}, {"formula": "Sr4RhO6", "space_group": "R-3c", "share_of_atoms": 0.125, "formation_energy_eV_per_atom": -2.512, "structure_is_from": "the Materials Project"}, {"formula": "Rh", "share_of_atoms": 0.042}], "energy_above_that_mixture_meV_per_atom": 30}, "structure": {"cell": {"a": 9.825, "c": 11.49}, "sites": [["Sr", "18e", 0.37, 0, 0.25], ["Rh", "6b", 0, 0, 0], ["Am", "6a", 0, 0, 0.25], ["O", "36f", 0.0239, 0.1824, 0.3924]], "relaxed_in": "r²SCAN", "before_relaxation": {"source": "a guess, made by putting other elements into another crystal's structure, with its cell estimated from like compounds, by learned potentials and a fit to DFT's volumes", "space_group": "R-3c", "cell": {"a": 9.786, "c": 11.501}, "sites": [["Sr", "18e", 0.3691, 0, 0.25], ["Rh", "6b", 0, 0, 0], ["Am", "6a", 0, 0, 0.25], ["O", "36f", 0.0235, 0.1817, 0.3901]]}}, "notes_on_the_results": {"notes": ["Through its 8 O, Sr shares faces with 4 Sr and 2 Rh, edges with 4 Sr and 3 Am, and corners with 4 Sr, 2 Rh and 2 Am. Through its 6 O, Rh shares faces with 6 Sr and 2 Am, and corners with 6 Sr. Through its 6 O, Am shares faces with 2 Rh, edges with 9 Sr, and corners with 6 Sr.", "The formation energy is relative to fcc Sr (ferromagnetic in r²SCAN, unlike the real metal; the moments lower that metal by about 8 meV per Sr atom), fcc Rh, distorted double hcp Am (antiferromagnetic in r²SCAN, unlike the real metal) and O₂ molecules.", "The relaxed crystal is itself among the listed phases, one built by analogy with a form of Sr₃SmRhO₆.", "The band gap is direct, at the zone-boundary point k = (0.5, 0.5, 0). The conduction bands are as low at a point near k = (0.01, 0, 0.78), to within 0.01 eV. r²SCAN puts the filled 5f levels of americium too high and the empty ones too low, so the real gap may be much wider than r²SCAN's, as it was by 1.5 to 2 eV in our tests of three dioxides. Here k is in the reciprocal axes of the conventional cell."]}, "run_times": {"relaxation_and_ground_state": ["r²SCAN single point, 4 runs (22 atoms, spin-polarised): from 26 s (32 k-points) to 74 s (54 k-points, light settings) on 4 vCPUs (Intel Xeon), summing to 3.7 min.", "r²SCAN single point, 7 runs (spin-polarised): from 16 s (44 atoms, 3×3×3 k-mesh, light settings) to 72 s (22 atoms, 128 k-points) on 16 vCPUs, summing to 5.0 min.", "r²SCAN relaxation (22 atoms, 54 k-points, spin-polarised, 6 steps): 85 s on 16 vCPUs (Intel Xeon).", "r²SCAN single point with band energies, 3 runs (22 atoms, spin-polarised): from 41 s (54 k-points, bands at 11 k-points) to 59 s (128 k-points, bands at 70 k-points) on 16 vCPUs, summing to 2.5 min.", "r²SCAN+SOC single point with band energies, 2 runs (22 atoms, 54 k-points): 4.7 min (bands at 11 k-points) and 10 min (with a search for the band edges over many further k-points) on 16 vCPUs (Intel Xeon).", "Together these used 6.6 vCPU-hours."]}}